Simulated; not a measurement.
{"formula": "Sb2OS2", "space_group": "C2/m", "property": "effective masses", "method": {"name": "r²SCAN+rVV10 without spin–orbit coupling or phonons, as the bare bands' conductivity masses, averaged over each edge's carriers at 300 K", "program": "The DFT code and BoltzTraP2 26.3.1", "known_error": "In our tests against HSE06 with spin–orbit coupling, r²SCAN's mean masses were 8% off for the electrons of 12 semiconductors and 13% off for the holes of nine, which were mostly too light."}, "notes": ["The layers lie in the bc plane.", "A carrier's mass is the harmonic mean over directions.", "The distance to the next band is the least at one k-point, among the states within 0.1 eV of the edge.", "Spin–orbit coupling on its heavy atoms can change the masses markedly.", "Coordinates of k are in the reciprocal axes of the conventional cell.", "The remaining notes are on the crystal's structure and ground state.", "The gap in r²SCAN+rVV10 is typically 20 to 30% too narrow, by our tests."], "values": {"electron_mass_mₑ": 0.49, "electron_masses_by_direction_mₑ": {"at 2° from a": 0.18, "along b": 1.9, "at 2° from the normal to the ab plane": 9.3}, "electron_mass_within_layers_mₑ": 2.1, "electron_density_of_states_mass_mₑ": 1.2, "effective_density_of_conduction_states_at_300_K_per_cm3": 3.2e+19, "conduction_bottom_at": "zone-boundary point k = (1, 0, −0.5)", "distance_to_the_next_conduction_band_eV": 0.23, "hole_mass_mₑ": 1.3, "hole_masses_by_direction_mₑ": {"at 3° from a": 0.86, "along b": 1.1, "at 3° from the normal to the ab plane": 3.9}, "hole_mass_within_layers_mₑ": 1.6, "hole_density_of_states_mass_mₑ": 1.7, "effective_density_of_valence_states_at_300_K_per_cm3": 5.6e+19, "valence_top_at": "zone-boundary point k = (1, 0, 0)", "distance_to_the_next_valence_band_eV": 0.29}, "structure": {"cell": {"a": 10.997, "b": 4.037, "c": 10.12, "beta": 102.22}, "sites": [["Sb", "4i", 0.1164, 0, 0.3825], ["Sb", "4i", 0.1961, 0, 0.8669], ["O", "4i", 0.258, 0, 0.0702], ["S", "4i", 0.3424, 0, 0.4144], ["S", "4i", 0.4018, 0, 0.7997]], "relaxed_in": "r²SCAN+rVV10", "starting_structure": "a calculated one from the Materials Project"}, "ground_state": {"method": "r²SCAN+rVV10", "program": "dft", "energy_above_hull_meV_per_atom": 0, "magnetic_order": "none"}, "run_times": {"this_property": ["r²SCAN+rVV10 single point with band energies, 5 runs (10 atoms, 48 k-points): from 9 s (bands at 69 k-points) to 15 s (bands at 280 k-points) on 16 vCPUs (AMD EPYC), summing to 59 s.", "r²SCAN+rVV10 single point with band energies (10 atoms, 48 k-points, bands at 12 k-points): 10 s on 4 vCPUs (AMD EPYC).", "BoltzTraP2, band interpolation and Boltzmann transport (10 atoms, 4 bands, 593 irreducible k-points): 37 s on 4 vCPUs (AMD EPYC).", "Together these used 19 vCPU-minutes."]}}